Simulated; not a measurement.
{"formula": "MnHfBr6", "space_group": "P-31c", "property": "effective masses", "method": {"name": "r²SCAN+U+rVV10 without spin–orbit coupling or phonons, as the bare bands' conductivity masses, averaged over each edge's carriers at 300 K", "program": "The DFT code and BoltzTraP2 26.3.1"}, "notes": ["A carrier's mass is the harmonic mean over directions.", "The distance to the next band is the least at one k-point, among the states within 0.1 eV of the edge.", "The moments are held in their order, which a real crystal may have lost at 300 K. Another order, even of nearly the same energy, can halve or double a heavy mass.", "These masses can depend strongly on the U, and with the same U two codes differed by a quarter in one of our tests. Real carriers in such a crystal may hop as small polarons, which are left out.", "Coordinates of k are in the reciprocal axes of the conventional cell.", "The remaining notes are on the crystal's structure and ground state.", "In our tests on five chlorides and bromides, the gap in r²SCAN with a U was up to 1.5 eV too narrow.", "r²SCAN+U+rVV10 can choose the wrong magnetic order, or give one to a crystal that really has none."], "caution": "Some of these results are doubtful; see the notes after them.", "structure": {"cell": {"a": 6.648, "c": 12.437}, "sites": [["Mn", "2a", 0, 0, 0.25], ["Hf", "2c", "1/3", "2/3", 0.25], ["Br", "12i", 0.0189, 0.3418, 0.1277]], "relaxed_in": "r²SCAN+U+rVV10 (U = 1.7 eV on Mn)", "starting_structure": "a calculated one, made by putting other elements into a structure from the Materials Project or the Crystallography Open Database and relaxing it with the learned potential PET-OMat"}, "values": {"electron_mass_mₑ": 3.8, "electron_masses_by_direction_mₑ": {"in the ab plane": 2.6, "along c": 22}, "electron_density_of_states_mass_mₑ": 9.0, "effective_density_of_conduction_states_at_300_K_per_cm3": 6.8e+20, "conduction_bottom_at": "M", "distance_to_the_next_conduction_band_of_its_spin_eV": 0.01, "hole_mass_mₑ": 8.5, "hole_masses_by_direction_mₑ": {"in the ab plane": 6.1, "along c": 44}, "hole_density_of_states_mass_mₑ": 16, "effective_density_of_valence_states_at_300_K_per_cm3": 1.6e+21, "valence_top_at": "near k = (0.14, 0.14, 0.17)", "distance_to_the_next_valence_band_of_its_spin_eV": 0.0}, "ground_state": {"method": "r²SCAN+U+rVV10", "program": "dft", "energy_above_hull_meV_per_atom": 0, "magnetic_order": "antiferromagnetic"}, "notes_on_the_results": {"on_the_method": {"known_error": "We have no test on magnets or on bands as narrow as its electrons' and holes', whose masses depend strongly on the functional and the U, and whose real carriers often hop as small polarons."}}, "run_times": {"this_property": ["r²SCAN+U+rVV10 single point with band energies, 6 runs (16 atoms, 108 k-points, spin-polarised): from 14 s (bands at 1 k-point) to 2.5 min (bands at 320 k-points) on 16 vCPUs, summing to 7.1 min.", "BoltzTraP2, band interpolation and Boltzmann transport (16 atoms, 22 bands, 166 irreducible k-points): 7 s on 4 vCPUs (Intel Xeon).", "Together these used 1.9 vCPU-hours."]}}